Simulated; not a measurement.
{"formula": "LaTc3O12", "space_group": "R3c", "property": "Bader charges", "method": {"name": "r²SCAN, with Bader's analysis of the density", "program": "our DFT code", "known_error": "In our tests on over 100 crystals, our DFT code's and VASP's mean charges of an element differed by 0.01 e in the median, and by about 0.3 e at most, in perchlorates, where our DFT code's match a calculation with all the electrons."}, "notes": ["Sites are numbered by element in the order of the structure's list, and are given only where an element's atoms differ by 0.05 e or more.", "A Bader charge is not an oxidation state: in a salt it's usually smaller, and in an alloy it also counts how the atoms share the space.", "Our own script averages the atoms' charges, and gives any maximum of the density on a bond between two like atoms of a non-metal or metalloid to those atoms.", "The remaining notes are on the crystal's structure and ground state.", "The gap in r²SCAN is typically 20 to 30% too narrow, by our tests."], "values": {"mean_charges_e": {"La": 2.28, "Tc": 2.6, "O": -0.84}, "charges_of_unlike_sites_e": {"O1": -0.85, "O2": -0.94, "O3": -0.7, "O4": -0.86}, "mean_basin_volumes_Å3": {"La": 17.6, "Tc": 11.4, "O": 18.3}}, "structure": {"cell": {"a": 8.827, "c": 27.96}, "sites": [["La", "6a", 0, 0, 0], ["Tc", "18b", 0.0085, 0.3644, 0.2728], ["O", "18b", 0.008, 0.4703, 0.3245], ["O", "18b", 0.0745, 0.2288, 0.5595], ["O", "18b", 0.0808, 0.5278, 0.9482], ["O", "18b", 0.1078, 0.2287, 0.9307]], "relaxed_in": "r²SCAN", "starting_structure": "a calculated one from the Alexandria database"}, "ground_state": {"method": "r²SCAN", "program": "our DFT code", "energy_above_hull_meV_per_atom": 0, "magnetic_order": "none"}, "notes_on_the_results": {"notes": ["The basins leave out 14% of the cell, where the density is under 0.001 electrons per bohr³."]}, "run_times": {"this_property": ["Our DFT code, r²SCAN single point with Bader charges (32 atoms, 108 k-points): 41 s on 16 vCPUs (Intel Xeon)."]}}